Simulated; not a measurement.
{"property": "hyperfine couplings of a paramagnetic defect, as ESR and ENDOR would see them", "host": "wurtzite ZnO", "formula": "ZnO", "defect": "a vacancy of O next to a vacancy of Zn", "symbol": "v_O–v_Zn", "charge": 1, "spin_S": "1/2", "method": "Every coupling is calculated by DFT, and not measured, in the plane-wave PAW program VASP 6.6.1 (a patched build), with the tensors as in Szász, Hornos, Marsman and Gali (Phys. Rev. B 88, 075202). Each is under its method's name: the screened hybrid HSE06; DD-PBE0, an unscreened hybrid with a share of 1/ε∞ = 0.229 of exact exchange (with ε∞ from r²SCAN in our DFT code); the meta-GGA r²SCAN; or the GGA PBEsol. With less exact exchange a trapped carrier tends to spread further. The cell has 140 sites, on r²SCAN's lattice from our DFT code, with the Γ point alone, a cutoff of 400 eV and the PAW files O and Zn_GW. The starting structure and the spin came from an earlier search over sites, shapes and spins, in r²SCAN and HSE06 in our DFT code. HSE06 relaxed it at that spin, aiming at forces under 0.05 eV/Å. Each method was then made self-consistent at that one structure and spin, from HSE06's orbitals. To show the one k-point's error, which is probably smaller in the hybrids, PBEsol was also run on a 2×2×2 Monkhorst–Pack mesh. The contact term includes VASP's perturbative term for the core's polarisation at O, which VASP finds with a GGA's potential in every method. It leaves out the frozen core's polarisation at Zn. The calculation is scalar-relativistic, with no spin–orbit coupling, and so has no g shift and no orbital term. It has no vibrations either. Nuclear spins, moments and abundances are from EasySpin's table, after Stone (IAEA INDC(NDS)-0658 and 0650). For Zn the quadrupole moment is from Stone's later table (INDC(NDS)-0833).", "lab_check": "For nuclei other than transition-metal guests' own, the method passed its check against 73 measured couplings of 45 centres: HSE06's median error in a coupling's size was 7%, with 65 within 30%. DD-PBE0's was 7%, r²SCAN's 10% and PBEsol's 19%. HSE06's median error in 16 measured quadrupole couplings' sizes was 8%, and 58 of 71 centres had the point group of their source's model. Signs weren't checked, and many of the measured values were read from abstracts or from others' tables. Another 8 measured centres have no finished calculation.", "known_error": "In tests in HSE06 on a few centres, the largest coupling of the atom with the most spin changed by up to 7% in a cell twice as large (5 centres, in SiC, AlN, Si₃N₄ and HfO₂), by up to 3% with a higher cutoff and finer grids (9 centres), and by under 1% when relaxed further (10). In the first two of those tests, weaker couplings changed by up to 11% and 6%. All of those were at the Γ point. For five more centres in smaller cells of InGaZnO₄, In₂O₃ and ZnO, three of them at a mean-value point, the higher cutoff and finer grids changed none by over 4%. In narrower gaps the spin reaches further, and the errors are larger: for Se⁺ in Si, in PBEsol, 512 sites on a mesh changed the nearest Si's coupling by about 20%, and a weaker one by over a factor of two. Each PAW file was tested on a few small radicals or free ions, against all-electron X2C in PySCF in the same functional, with the coupling's operator by our own code. Each isotope below has VASP's error in a for the worst test with s-like spin, and for the worst with pure p or d spin, whose a comes from polarisation alone, where there was such a test. Those errors are percentages of the all-electron HSE06 value, and a positive one lies on the side away from zero. With p or d spin, much of r²SCAN's and PBEsol's difference from HSE06 in a is this error in the core's treatment, so b and the atoms' spins compare the functionals more fairly. The field gradients weren't tested in that way. Quadrupole couplings of B, Zn, Ga, Ge and In may be somewhat off. Searching 61 defects again, with three times the random moves, found a lower state at 7 of their 183 stable charges (4%).", "definitions": "Couplings are for H = S·A·I, with the state's whole spin S, and include the sign of the isotope's magnetic moment. The isotropic part a is the contact term. The axial part b is half of the dipolar principal value of largest size, so an axial tensor has a + 2b along its axis and a − b across it. At g = 2, 28.0 MHz splits a line by 1 mT. Vzz is the electric field gradient's principal value of largest size, and η is |Vxx − Vyy|/|Vzz|. In the methods other than HSE06, b and Vzz are from the principal values whose axes lie nearest to HSE06's. An atom's spin is the net spin, in electrons, of all the space that is nearer to it than to any other atom, so a vacancy's is shared among its neighbours. The parts by angular momentum are those within its PAW sphere, which misses much of a diffuse orbital and can take in some of a neighbour's. Places are in Å from the defect's middle. They and the axes are in the Cartesian frame of the primitive cell below. A small v is a vacancy.", "structure_in_HSE06": {"in_words": "A 4-fold site of Zn is empty. A 4-fold site of O is empty. The two empty sites are 1.97 Å apart.", "atoms_as_element_x_y_z_spin": ["O -2.47 -0.50 -0.35 0.02", "O -0.78 0.50 2.40 0.02", "O -0.80 2.57 -0.39 0.85", "Zn 0.78 -2.73 0.45 0.00", "Zn 2.77 0.68 0.47 0.00", "Zn 0.79 -0.47 -2.82 0.00"]}, "spin_on_all_atoms_by_element": {"HSE06": {"O": 0.98, "Zn": 0.02}, "DD-PBE0": {"O": 0.98, "Zn": 0.02}, "r²SCAN": {"O": 0.91, "Zn": 0.09}, "PBEsol": {"O": 0.86, "Zn": 0.14}, "PBEsol on the mesh": {"O": 0.87, "Zn": 0.13}}, "isotopes": {"¹⁷O": {"I": "5/2", "γ/2π_MHz/T": -5.774, "Q_barn": -0.0256, "natural_abundance_percent": 0.038, "tests_on_radicals": {"with s-like spin": {"all_electron_a_in_HSE06_MHz": -275, "VASP's_error_percent": {"HSE06": 3, "r²SCAN": 15, "PBEsol": 6}}, "with pure p spin": {"all_electron_a_in_HSE06_MHz": -58.8, "VASP's_error_percent": {"HSE06": 5, "r²SCAN": 69, "PBEsol": 19}}, "VASP's_error_in_b_in_HSE06_percent": 2}}, "⁶⁷Zn": {"I": "5/2", "γ/2π_MHz/T": 2.669, "Q_barn": 0.122, "natural_abundance_percent": 4.1, "tests_on_radicals": {"with s-like spin": {"all_electron_a_in_HSE06_MHz": 577, "VASP's_error_percent": {"HSE06": -2, "r²SCAN": -1, "PBEsol": 0}}, "VASP's_error_in_b_in_HSE06_percent": 3}}}, "about_the_shells": "No symmetry was imposed on the runs. The approximate point group has those of the crystal's operations that keep the nearby atoms within 0.07 Å (0.2 Å in a flexible network, if its bonds match), and the main spins and their couplings within 15%, in HSE06 or on a mesh if one was run. Spins and tensors are averaged over it, since the supercell and its k-point often have less symmetry than the defect. Where they split like nuclei by more than that, the group found is too low. A shell is the nuclei of one element that lie about as far from the defect's middle and whose principal values match within about 5% of the largest, by symmetry or by chance. Its values are their mean, and its place, neighbours and axis are those of one of them. Only the defect's own atoms, those with the most spin and the most strongly coupled are given, and none that lies nearly as close to the defect's image in the next cell. The values are for one frozen structure, whose spin can be gathered on fewer atoms than ESR finds. A real centre that hops or tunnels between like distortions shows their average, and one on another of the host's sites may differ.", "approximate_point_group": "C1", "shells": [{"nucleus": "¹⁷O", "count": 1, "role": "the one with the most spin in HSE06", "place_Å": "-0.80 2.57 -0.39", "neighbours": "3 Zn at 1.99 to 2.00 Å", "spin_on_each_atom": {"HSE06": 0.848, "DD-PBE0": 0.831, "r²SCAN": 0.53, "PBEsol": 0.392, "PBEsol on the mesh": 0.416}, "spin_in_its_sphere_in_HSE06": {"s": 0.013, "p": 0.675}, "isotropic_a_MHz": {"HSE06": -54.8, "DD-PBE0": -51.9, "r²SCAN": -65.5, "PBEsol": -16.5, "PBEsol on the mesh": -17.8}, "core's_part_of_a_in_HSE06_MHz": 107, "axial_b_MHz": {"HSE06": -124, "DD-PBE0": -122, "r²SCAN": -78.6, "PBEsol": -56.1, "PBEsol on the mesh": -59.3}, "principal_values_in_HSE06_MHz": [-303, 69.7, 69.5], "axis_of_b_in_HSE06": "0.03 0.94 -0.34", "quadrupole_coupling_eQVzz/h_MHz": {"HSE06": -13.1, "DD-PBE0": -12.7, "r²SCAN": -6.15, "PBEsol": -2.92, "PBEsol on the mesh": -3.29}, "η_in_HSE06": 0.02}, {"nucleus": "⁶⁷Zn", "count": 1, "place_Å": "0.88 3.31 0.39", "from_the_nearest_atom_with_the_most_spin_Å": 1.99, "neighbours": "4 O at 1.93 to 1.99 Å", "spin_on_each_atom": {"HSE06": 0.006, "DD-PBE0": 0.007, "r²SCAN": 0.012, "PBEsol": 0.014, "PBEsol on the mesh": 0.015}, "spin_in_its_sphere_in_HSE06": {"s": -0.005, "p": -0.006, "d": 0.017}, "isotropic_a_MHz": {"HSE06": -20.3, "DD-PBE0": -20.3, "r²SCAN": -20.2, "PBEsol": -14.2, "PBEsol on the mesh": -14.3}, "axial_b_MHz": {"HSE06": -1.94, "DD-PBE0": -2.03, "r²SCAN": -2.38, "PBEsol": -2.25, "PBEsol on the mesh": -2.23}, "principal_values_in_HSE06_MHz": [-24.2, -18.8, -17.9], "axis_of_b_in_HSE06": "-0.52 0.31 0.80", "quadrupole_coupling_eQVzz/h_MHz": {"HSE06": 12.4, "DD-PBE0": 12.3, "r²SCAN": 9.14, "PBEsol": 7.79, "PBEsol on the mesh": 7.92}, "η_in_HSE06": 0.51}, {"nucleus": "⁶⁷Zn", "count": 1, "place_Å": "-0.82 2.32 -2.38", "from_the_nearest_atom_with_the_most_spin_Å": 2.0, "neighbours": "4 O at 1.93 to 2.00 Å", "spin_on_each_atom": {"HSE06": 0.009, "DD-PBE0": 0.01, "r²SCAN": 0.015, "PBEsol": 0.017, "PBEsol on the mesh": 0.018}, "spin_in_its_sphere_in_HSE06": {"s": -0.005, "p": -0.006, "d": 0.019}, "isotropic_a_MHz": {"HSE06": -18.8, "DD-PBE0": -18.8, "r²SCAN": -18.3, "PBEsol": -13.0, "PBEsol on the mesh": -13.5}, "axial_b_MHz": {"HSE06": 2.37, "DD-PBE0": 2.47, "r²SCAN": 2.74, "PBEsol": 2.51, "PBEsol on the mesh": 2.56}, "principal_values_in_HSE06_MHz": [-21.5, -20.7, -14.0], "axis_of_b_in_HSE06": "0.01 0.68 0.74", "quadrupole_coupling_eQVzz/h_MHz": {"HSE06": 12.4, "DD-PBE0": 12.2, "r²SCAN": 7.52, "PBEsol": 5.76, "PBEsol on the mesh": 6.22}, "η_in_HSE06": 0.16}, {"nucleus": "⁶⁷Zn", "count": 1, "place_Å": "-2.51 3.29 0.37", "from_the_nearest_atom_with_the_most_spin_Å": 2.0, "neighbours": "4 O at 1.93 to 2.00 Å", "spin_on_each_atom": {"HSE06": 0.005, "DD-PBE0": 0.005, "r²SCAN": 0.01, "PBEsol": 0.013, "PBEsol on the mesh": 0.013}, "spin_in_its_sphere_in_HSE06": {"s": -0.004, "p": -0.006, "d": 0.015}, "isotropic_a_MHz": {"HSE06": -17.7, "DD-PBE0": -17.7, "r²SCAN": -17.5, "PBEsol": -13.0, "PBEsol on the mesh": -13.1}, "axial_b_MHz": {"HSE06": -1.65, "DD-PBE0": -1.72, "r²SCAN": -1.78, "PBEsol": -1.67, "PBEsol on the mesh": -1.62}, "principal_values_in_HSE06_MHz": [-21.0, -16.8, -15.3], "axis_of_b_in_HSE06": "0.47 0.28 0.84", "quadrupole_coupling_eQVzz/h_MHz": {"HSE06": 14.1, "DD-PBE0": 14.1, "r²SCAN": 11.3, "PBEsol": 10.2, "PBEsol on the mesh": 10.3}, "η_in_HSE06": 0.48}, {"nucleus": "¹⁷O", "count": 1, "place_Å": "0.81 5.13 -0.32", "from_the_nearest_atom_with_the_most_spin_Å": 3.02, "neighbours": "4 Zn at 1.95 to 1.98 Å", "spin_on_each_atom": {"HSE06": 0.033, "DD-PBE0": 0.035, "r²SCAN": 0.043, "PBEsol": 0.041, "PBEsol on the mesh": 0.04}, "spin_in_its_sphere_in_HSE06": {"s": 0.001, "p": 0.031}, "isotropic_a_MHz": {"HSE06": -4.36, "DD-PBE0": -4.04, "r²SCAN": -4.98, "PBEsol": -1.35, "PBEsol on the mesh": -1.92}, "core's_part_of_a_in_HSE06_MHz": 5.11, "axial_b_MHz": {"HSE06": -6.09, "DD-PBE0": -6.37, "r²SCAN": -7.64, "PBEsol": -7.0, "PBEsol on the mesh": -6.57}, "principal_values_in_HSE06_MHz": [-16.5, 1.76, 1.72], "axis_of_b_in_HSE06": "0.38 0.92 -0.07", "quadrupole_coupling_eQVzz/h_MHz": {"HSE06": -0.63, "DD-PBE0": -0.66, "r²SCAN": -0.61, "PBEsol": -0.52, "PBEsol on the mesh": -0.52}, "η_in_HSE06": 0.33}, {"nucleus": "¹⁷O", "count": 1, "place_Å": "-2.41 5.13 -0.30", "from_the_nearest_atom_with_the_most_spin_Å": 3.02, "neighbours": "4 Zn at 1.96 to 1.98 Å", "spin_on_each_atom": {"HSE06": 0.028, "DD-PBE0": 0.03, "r²SCAN": 0.036, "PBEsol": 0.036, "PBEsol on the mesh": 0.035}, "spin_in_its_sphere_in_HSE06": {"s": 0.001, "p": 0.026}, "isotropic_a_MHz": {"HSE06": -3.79, "DD-PBE0": -3.54, "r²SCAN": -4.22, "PBEsol": -1.14, "PBEsol on the mesh": -1.81}, "core's_part_of_a_in_HSE06_MHz": 4.38, "axial_b_MHz": {"HSE06": -5.31, "DD-PBE0": -5.55, "r²SCAN": -6.55, "PBEsol": -6.1, "PBEsol on the mesh": -5.87}, "principal_values_in_HSE06_MHz": [-14.4, 1.56, 1.48], "axis_of_b_in_HSE06": "-0.35 0.93 -0.07", "quadrupole_coupling_eQVzz/h_MHz": {"HSE06": -0.5, "DD-PBE0": -0.53, "r²SCAN": -0.59, "PBEsol": -0.61, "PBEsol on the mesh": -0.54}, "η_in_HSE06": 0.47}, {"nucleus": "¹⁷O", "count": 1, "place_Å": "-2.47 -0.50 -0.35", "from_the_nearest_atom_with_the_most_spin_Å": 3.5, "neighbours": "3 Zn at 1.89 to 1.90 Å", "spin_on_each_atom": {"HSE06": 0.019, "DD-PBE0": 0.022, "r²SCAN": 0.074, "PBEsol": 0.078, "PBEsol on the mesh": 0.085}, "spin_in_its_sphere_in_HSE06": {"s": 0.001, "p": 0.018}, "isotropic_a_MHz": {"HSE06": -3.49, "DD-PBE0": -3.63, "r²SCAN": -10.8, "PBEsol": -5.14, "PBEsol on the mesh": -5.47}, "core's_part_of_a_in_HSE06_MHz": 2.89, "axial_b_MHz": {"HSE06": -3.48, "DD-PBE0": -3.97, "r²SCAN": -11.8, "PBEsol": -11.8, "PBEsol on the mesh": -12.4}, "principal_values_in_HSE06_MHz": [-10.4, -0.02, -0.01], "axis_of_b_in_HSE06": "0.66 0.74 0.10", "quadrupole_coupling_eQVzz/h_MHz": {"HSE06": 3.22, "DD-PBE0": 3.19, "r²SCAN": 2.38, "PBEsol": 2.48, "PBEsol on the mesh": 2.35}, "η_in_HSE06": 0.05}, {"nucleus": "¹⁷O", "count": 1, "place_Å": "-0.78 0.50 2.40", "from_the_nearest_atom_with_the_most_spin_Å": 3.48, "neighbours": "3 Zn at 1.88 to 1.90 Å", "spin_on_each_atom": {"HSE06": 0.018, "DD-PBE0": 0.02, "r²SCAN": 0.043, "PBEsol": 0.039, "PBEsol on the mesh": 0.056}, "spin_in_its_sphere_in_HSE06": {"s": 0.001, "p": 0.017}, "isotropic_a_MHz": {"HSE06": -3.14, "DD-PBE0": -3.18, "r²SCAN": -6.07, "PBEsol": -2.5, "PBEsol on the mesh": -3.06}, "core's_part_of_a_in_HSE06_MHz": 2.7, "axial_b_MHz": {"HSE06": -3.28, "DD-PBE0": -3.62, "r²SCAN": -7.1, "PBEsol": -6.07, "PBEsol on the mesh": -7.49}, "principal_values_in_HSE06_MHz": [-9.7, 0.14, 0.12], "axis_of_b_in_HSE06": "-0.06 -0.47 0.88", "quadrupole_coupling_eQVzz/h_MHz": {"HSE06": 3.48, "DD-PBE0": 3.47, "r²SCAN": 3.38, "PBEsol": 3.59, "PBEsol on the mesh": 3.31}, "η_in_HSE06": 0.11}], "agreement_between_methods": {"about": "Each is against HSE06. The overlap is 1 − Σ|s − s′|/Σ(|s| + |s′|) over all atoms, and is 1 where their spins are the same. The counts and the mean are over the shells above that have a principal value of 5 MHz or more in HSE06, and the mean is of the changes' sizes, in the principal value whose axis lies nearest to that of HSE06's largest. DD-PBE0 has nearly HSE06's share of exact exchange in this host, so their agreement is little test.", "DD-PBE0": {"overlap_of_the_atoms'_spins": 0.98, "shells_with_the_same_sign_of_a": "8 of 8", "same_strongest_shell": true, "mean_change_in_the_largest_principal_value_percent": 3}, "r²SCAN": {"overlap_of_the_atoms'_spins": 0.69, "shells_with_the_same_sign_of_a": "8 of 8", "same_strongest_shell": true, "mean_change_in_the_largest_principal_value_percent": 52}, "PBEsol": {"overlap_of_the_atoms'_spins": 0.55, "shells_with_the_same_sign_of_a": "8 of 8", "same_strongest_shell": true, "mean_change_in_the_largest_principal_value_percent": 47}}, "host_crystal": {"space_group": "P6_3mc", "primitive_cell_Å": ["3.2354 0.0000 0.0000", "-1.6177 2.8020 0.0000", "0.0000 0.0000 5.2115"], "supercell_matrix": [[2, 4, -1], [1, -3, -1], [-4, -3, -1]], "nearest_image_Å": 12.4}, "run_times": ["a rough start in PBEsol or PBEsol+U, an HSE06 relaxation, and the couplings in HSE06 and then in the three other methods, and in PBEsol on a mesh, in VASP (138 atoms): 5,266 s on 32 vCPUs (AMD EPYC)."]}